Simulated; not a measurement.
{"material": "amorphous Si₃N₄", "defect": "interstitial Na", "method": "These results are calculated by density functional theory, in the hybrid HSE06 unless a key names another functional. The film is modelled by 6 periodic cells, with no surface, which were chosen from 32 for a low energy, a wide gap and few dangling bonds. First learned NEP potentials quenched them from the melt at about 20 K/ps and a chosen density, with springs against gas molecules, and the learned PET-MAD-S 1.6 annealed those. r²SCAN then aged each by keeping whichever of over 100 local disturbances lowered it, and r²SCAN+rVV10 relaxed it to zero stress. Plain r²SCAN then relaxed its atoms once more. Each site is a random hollow of a cell. The film only relaxes about the defect, and isn't melted or annealed with it, so an impurity that was there during growth may be bonded otherwise. The search can move the defect by a bond or more, and to another place at each charge. Our plane-wave PAW DFT code relaxed each charge at fixed volume and spin, first in r²SCAN (500 eV) from distorted starts and from the neighbouring charges' structures, and then in HSE06 (450 eV) from the best of those, at Γ. Spin–orbit coupling and zero-point motion are left out. Charged cells have Kumagai and Oba's correction, and vertical levels that of Gake et al., both in our own code, with the film's dielectric constants from perturbation theory in r²SCAN, at Γ in one to three of its cells.", "known_error": "In our tests, mostly on vacancies, H and main-group guests in oxides and nitrides, a site's thermodynamic level in HSE06 moved by 0.05 eV in VASP at the same structures (root mean square), by 0.2 in a cell four times as large, and by 0.2 with 60% more starts, which moved a mean of six sites by 0.1. Most hardly moved, and a few by 1 eV or more. Those starts moved HSE06's vertical levels by 0.4 eV, and formation energies in both HSE06 and r²SCAN by 0.2, apart from two sites in Si₃N₄. Where we compared them, HSE06's gaps of such cells lay from about 1.5 eV under measured ones (SiO₂ and AlN) to about 1 over (Nb₂O₅), so whether a level near an edge is in a real film's gap isn't settled.", "check_against_measurements": "We found no measured level of an identified defect in an amorphous nitride. In HSE06, eleven vertical levels in amorphous oxides were 0.9 eV from measured absorption, photoemission and detrapping energies (root mean square), which misses our bar of 0.6, though an absorption also has the attraction that these leave out. The error in a change was 1.2 eV, against 2.1 for predicting none. HSE06's thermodynamic levels in two silicate glasses failed against redox potentials in melts: under 80% of pairs were in order, and changes were worse than predicting none. A melt compensates each charge and these cells don't, and the errors follow the defect's charge, by about 1 eV for each unit.", "definitions": "A level is the Fermi level at which two relaxed charges are equal in energy, whatever barrier lies between them. A vertical level keeps the atoms of its first charge, and has no attraction between electron and hole. Each method's edges are its own highest filled and lowest empty levels of the same cell with nothing added. They can be tail states, and they and the film's own traps can lie on the miscoordinated atoms that a fast quench leaves. U is the level at which a charge gains an electron less that at which it loses one. It is given only at sites where every carrier is on or beside the defect, and the spin on the Na changes in both steps with no bond between anions made or broken, so its mean needn't be the difference of the mean levels. A carrier counts as spread if under about half of it lies in a sphere of 15 atoms' volume. So small a cell can't hold a shallow, hydrogen-like state. A state with no unpaired electron is spin-restricted. Each method has its own state of each charge, which is the lowest that it found, except that one with a spread carrier has to be 0.7 eV lower to count, and one with a carrier trapped elsewhere 0.5 eV. Charges that weren't tried can be lower, as the film itself can trap further carriers. A bond is any contact within 0.45 Å of the covalent radii's sum that no third atom bridges at over 80°. Formation energies have the Fermi level at the method's own valence edge, and exchange atoms with bcc Na. They leave out what the glass itself gained, where undoing the defect shows a gain. If the Na held all the change, its formal valence would be the charge. An atom's spin or share is that in its Voronoi cell.", "charges_tried": ["+1", "0"], "site": "3 of 6", "place_angstrom": [6.63, 7.87, 10.51], "the_host_cells_atoms_by_number_of_bonds_in_r2scan": {"N": {"2": 2, "3": 58, "4": 4}, "Si": {"4": 46, "5": 2}}, "structure_before_relaxing_made_from_the_r2scan_host": {"lattice_angstrom": [[10.363, -0.041, -0.136], [-0.044, 10.863, -0.003], [-0.137, -0.004, 10.615]], "positions_angstrom": {"N1": [3.04, 2.51, 8.43], "N2": [-0.09, 9.05, 1.24], "N3": [1.96, 9.87, 6.26], "N4": [-0.07, 11.38, 4.75], "N5": [0.28, 3.41, 8.57], "N6": [6.81, 1.57, 6.49], "N7": [0.49, 6.35, 8.91], "N8": [5.92, 7.85, 3.99], "N9": [4.31, 0.57, 6.84], "N10": [3.05, 3.86, 4.14], "N11": [4.93, 1.54, 4.39], "N12": [10.06, 4.34, 0.41], "N13": [9.51, 6.53, 1.94], "N14": [2.11, 1.58, 4.83], "N15": [7.26, 5.48, 0.38], "N16": [8.99, 7.84, 4.51], "N17": [4.69, 0.67, 9.92], "N18": [4.78, 9.0, 10.05], "N19": [0.64, 0.8, 7.42], "N20": [9.69, 5.72, 6.24], "N21": [2.15, 7.24, 5.91], "N22": [6.83, 2.34, 9.8], "N23": [4.6, 6.34, 0.4], "N24": [0.63, 3.12, 2.92], "N25": [9.13, 1.8, 0.97], "N26": [2.05, 4.66, 6.71], "N27": [8.69, 7.51, 9.84], "N28": [7.23, 5.23, 6.66], "N29": [8.1, 3.93, 2.38], "N30": [4.66, 8.51, 6.81], "N31": [4.69, 3.41, 6.43], "N32": [3.4, 6.92, 8.5], "N33": [0.88, 5.75, 4.14], "N34": [4.54, 5.79, 5.53], "N35": [4.69, 3.61, 0.44], "N36": [1.81, 2.39, 0.62], "N37": [10.05, 8.76, 7.19], "N38": [7.55, 8.2, 1.79], "N39": [2.55, 10.18, 0.77], "N40": [6.65, 3.65, 4.76], "N41": [8.69, -0.62, 2.88], "N42": [6.31, 1.79, 1.8], "N43": [3.6, 1.41, 2.37], "N44": [8.1, 1.71, 3.92], "N45": [7.56, 7.81, 6.54], "N46": [8.73, 0.95, 8.56], "N47": [0.87, 8.62, 3.64], "N48": [9.04, 2.95, 6.47], "N49": [3.75, 7.38, 2.89], "N50": [0.96, 0.48, 2.42], "N51": [7.62, 5.99, 4.08], "N52": [3.59, 9.48, 4.52], "N53": [2.67, 10.45, 8.66], "N54": [5.63, 10.14, 2.57], "N55": [8.56, 5.0, 8.76], "N56": [6.17, 7.05, 8.76], "N57": [2.23, 7.42, 0.35], "N58": [7.39, 10.55, 0.2], "N59": [5.56, 5.2, 2.7], "N60": [2.22, 4.71, 9.71], "N61": [8.18, 10.38, 5.86], "N62": [0.71, 9.08, 9.41], "N63": [2.53, 4.99, 1.76], "N64": [6.62, 9.94, 8.14], "Si65": [9.86, 1.98, 7.73], "Si66": [3.51, 10.14, 10.1], "Si67": [7.54, 6.21, 9.46], "Si68": [3.42, 2.16, 3.93], "Si69": [7.61, 0.29, 7.33], "Si70": [-0.07, 7.1, 3.56], "Si71": [3.61, 1.02, 8.36], "Si72": [1.25, 0.56, 5.87], "Si73": [4.93, 6.43, 3.76], "Si74": [6.28, 8.32, 7.52], "Si75": [5.98, 10.22, 9.72], "Si76": [1.0, 5.84, 5.91], "Si77": [5.22, 0.94, 2.8], "Si78": [3.81, 9.92, 6.21], "Si79": [7.52, 7.58, 3.44], "Si80": [2.05, 8.69, 4.9], "Si81": [8.7, 0.21, 4.36], "Si82": [7.75, 2.52, 5.39], "Si83": [1.98, 3.71, 8.28], "Si84": [2.07, 6.41, 9.5], "Si85": [8.74, 4.54, 7.14], "Si86": [10.15, 4.77, 9.37], "Si87": [2.92, 3.82, 0.46], "Si88": [9.01, 7.86, 0.9], "Si89": [2.27, 0.89, 1.43], "Si90": [0.0, 9.91, 2.71], "Si91": [6.99, 4.6, 3.44], "Si92": [5.61, 5.08, 0.93], "Si93": [0.8, 1.6, 3.7], "Si94": [5.21, 1.77, 6.05], "Si95": [1.71, 4.5, 3.22], "Si96": [7.26, 9.9, 1.81], "Si97": [1.07, 9.98, 7.97], "Si98": [3.63, 7.11, 6.8], "Si99": [0.2, 2.86, 1.2], "Si100": [5.88, 4.57, 6.0], "Si101": [3.42, 4.32, 5.73], "Si102": [7.94, 2.22, 2.23], "Si103": [5.66, 2.2, 0.15], "Si104": [3.22, 6.58, 1.46], "Si105": [8.75, 5.05, 1.27], "Si106": [8.83, 8.81, 6.04], "Si107": [4.71, 7.31, 9.63], "Si108": [1.38, 8.93, 0.37], "Si109": [10.0, 7.84, 8.69], "Si110": [8.15, 6.4, 5.68], "Si111": [8.03, 1.26, 10.16], "Si112": [4.7, 8.87, 3.36], "Na113": [6.63, 7.87, 10.51]}}, "gap_in_hse06_ev": 4.19, "gap_in_r2scan_ev": 3.3, "levels": [{"charges": "+1/0", "above_valence_edge_in_hse06_ev": 3.11, "below_conduction_edge_in_hse06_ev": 1.08, "above_valence_edge_in_r2scan_ev": 2.37, "notes_on_hse06": ["Here the spin changes on the atoms beside the Na, and hardly on the Na itself."]}], "vertical_levels": [{"from_charge": "0", "to_charge": "+1", "above_valence_edge_in_hse06_ev": 1.33, "below_conduction_edge_in_hse06_ev": 2.85}], "states_in_hse06": [{"charge": "+1", "unpaired_electrons": 0, "lowest_of_the_charges_tried_at_fermi_levels": "below 3.11 eV", "formation_energy_in_r2scan_ev": -0.58, "correction_included_in_hse06_ev": 0.34, "bonds_of_the_added_Na": "N at 2.11, N at 2.18, N at 2.28, N at 2.49, N at 2.58, N at 2.72 Å", "unpaired_electrons_tried_in_either_method": [0], "starts": {"HSE06": 1, "r²SCAN": 7}, "largest_force_ev_per_angstrom": 0.015, "relaxed_positions_of_atoms_that_moved_over_0.15_angstrom": {"Na113": [5.53, 7.91, 11.88]}}, {"charge": "0", "unpaired_electrons": 1, "carriers": "on or beside the defect", "lowest_of_the_charges_tried_at_fermi_levels": "above 3.11 eV", "formation_energy_in_r2scan_ev": 1.8, "bonds_of_the_added_Na": "N at 2.12, N at 2.18, N at 2.28, N at 2.54, N at 2.78 Å", "atoms_with_most_spin": [{"atom": "Si112", "spin": 0.51, "from_the_added_atom_angstrom": 2.5, "bonds": "N at 1.72, N at 1.75, N at 1.86, N at 2.17 Å"}, {"atom": "N49", "spin": 0.11, "from_the_added_atom_angstrom": 2.8, "bonds": "Si at 1.69, Si at 1.69, Si at 2.17 Å"}, {"atom": "N54", "spin": 0.1, "from_the_added_atom_angstrom": 2.8, "bonds": "Si at 1.71, Si at 1.76, Si at 1.86, Na at 2.78 Å"}], "other_minima": [{"uncorrected_energy_over_this_in_hse06_ev": -0.35, "unpaired_electrons": 1, "carriers": "some trapped elsewhere in the film"}], "unpaired_electrons_tried_in_either_method": [1], "starts": {"HSE06": 2, "r²SCAN": 14}, "largest_force_ev_per_angstrom": 0.04, "relaxed_positions_of_atoms_that_moved_over_0.15_angstrom": {"N8": [5.82, 7.84, 3.82], "N38": [7.67, 8.3, 1.86], "N49": [3.54, 7.15, 2.98], "N54": [5.87, 10.28, 2.74], "Si96": [7.39, 10.02, 1.88], "Si112": [4.62, 9.0, 3.28], "Na113": [5.53, 7.91, 11.9]}}]}